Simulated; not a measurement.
{"property": "core-level binding energies and their shifts (XPS)", "surface": "bare Cu(111)", "species": "What this step leaves on the surface.", "step": "Dissociative adsorption, on bare Cu(111): EtSH dissociates at a bond to H", "equation": "EtSH → SEt* + H*", "notation": "A star marks what is bound to the surface.", "molecules": ["EtSH, ethanethiol"], "structure_from": "r²SCAN+rVV10 in our DFT code relaxed it, after a search with a learned potential. In that functional the step's energy is -1.72 eV, where a negative one is downhill. That doesn't show that the step occurs, and the product may have lower forms.", "series": ["Core levels after a step on several surfaces: EtSH dissociates at a bond to H, changing the surface", "Core levels after a step on bare Cu(111): HY dissociates at a bond to H, changing the molecule HY"], "slab": "The slab was cut from the bulk crystal, with 4 atomic layers. The lowest 2 are held at the bulk's places. Here its cell has 64 Cu, 2 C, S and 6 H in all, on 0.88 nm², which makes 1.14 of the added species per nm².", "definition": "A binding energy is the energy that takes one electron out of that atom's core shell, with the other electrons relaxed and the nuclei held, as in the main line of an X-ray photoelectron spectrum (XPS). It counts from the Fermi level. For a shift from a gas, the clean face's work function is added. A shift is this line less the other, so that a positive one is a higher binding energy. Its initial-state part is the change in the depth of the shell's Kohn–Sham level without a hole, and its final-state part is the rest, which is negative where the hole is better screened. Satellites, multiplets and vibrations are left out.", "method": "Plane-wave PAW DFT in VASP 6.6.1, in r²SCAN, RPBE and PBEsol, all on that one structure, with a cutoff of 450 eV, real-space projectors, Gaussian smearing of 0.15 eV, a shifted 4×4 mesh, and the Coulomb kernel cut off across the vacuum. The PAW files are Cu, C, S_GW and H. Each energy is the difference of two self-consistent total energies, with and without the hole (ΔSCF). The hole is spherical and has no spin, and the rest of the core is frozen. The runs have no spin. The electron goes to the Fermi level. Our own classical correction, for a charge and its mirror image with the calculated dipole, takes out the repulsion of the hole's periodic images. Charges are Bader's, from critic2, and count the hole's own. They're only a rough guide to a shift, since a hole makes its atom's basin swell, and the border between two atoms of one element moves easily. So a species' gain of Bader electrons overstates what the hole draws from the slab, most of all where its atom is bonded to the surface. A bond here is a distance within about 0.4 Å of the sum of two covalent radii.", "scale": "The calculation gives only differences, so each functional is made to match one measured line of each element, which no shift depends on: S 2p3/2 at 170.2 eV in H2S gas (as given by Jolly, 1980); C 1s at 290.84 eV in CH4 gas (as given by Wang and Chong, 2025); Cu 2p3/2 at 932.7 eV from the Fermi level in copper (as given by the X-Ray Data Booklet).", "known_errors": "Our lab check was on faces of metals, clean and with atoms or small molecules. r²SCAN missed 19 measured shifts of the substrate's own top atoms by 0.07 eV on average, or 20% of their mean size (RPBE by 0.06 eV and PBEsol by 0.06 eV), and by 0.1 at most, and had the right sign in 15 of the 15 of 0.2 eV or more. It missed 34 binding energies by 0.20 eV on average, or 0.05% (RPBE by 0.26 eV and PBEsol by 0.27 eV), and by 0.7 at most. In a change of those from one species or surface to another it missed by 0.29 eV, or 23% of the changes' mean size. That met our own marks. It had no case like this one, with such a species on this sort of substrate, so these values' errors may be larger. On the molecules by which we chose the PAW files, r²SCAN's shifts differed on average from those of all-electron PySCF, whose whole core relaxes, by 0.29 eV for S (6%; 6 molecules; 0.05 eV in the final-state part alone), 0.05 eV for C (1%; 10 molecules; 0.03 eV in the final-state part alone) and 0.09 eV for Cu (16%; 3 molecules; 0.10 eV in the final-state part alone). In tests on Al, Cu or Ru, a line moved by 0.02 eV on average and 0.07 at most with the holes twice as far apart, at the same coverage (6 holes, in PBEsol); by 0.01 eV on average and 0.02 at most with a finer k-mesh (6 holes, in PBEsol); by 0.04 eV on average and 0.14 at most with a cutoff of 600 eV and exact projectors (6 holes, in r²SCAN). At the top of a tall species the holes' distance moved one by 0.11 eV. No thicker slab of a metal was tested. No shift of a surface species from a free molecule was checked against measurements, and such a one also has the error of the face's vacuum level. The lines are for this coverage, and include the field of the species in the other cells. In three PBEsol tests outside metals, a quarter of the coverage moved a line by 0.14 to 0.37 eV, or 14 to 27% of the species' change to the vacuum level. A line also depends on its structure: bonds 0.02 Å shorter moved one molecule's Hf 4f by 0.22 eV.", "substrate": {"about": "Its own lines are of a hole in a supercell of 64 atoms of the bulk crystal, at the slab's calculated lattice. The scales' crystals have lattices of their own, so even a pure metal's line can differ a little from the one that sets its scale.", "binding_energy_eV": {"Cu 2p3/2": {"r²SCAN": 932.8, "RPBE": 932.81, "PBEsol": 932.81}}, "clean_face's_work_function_eV": {"r²SCAN": 4.85, "RPBE": 4.61, "PBEsol": 4.92}, "work_function_with_the_species_in_r²SCAN_eV": 4.31}, "lines": [{"line": "S 2p3/2", "atom": "S1", "which_is": "S in C2H5S, bonded to C, and to 2 Cu of the surface", "atoms_like_it_with_itself": 1, "bond_lengths_ang": {"C": [1.86], "surface Cu": [2.24, 2.25]}, "height_over_the_clean_face's_outermost_heavy_atom_ang": 1.9, "binding_energy_eV": {"r²SCAN": 161.64, "RPBE": 161.73, "PBEsol": 161.78}, "shifts": [{"from": "free EtSH's S bonded to H and C", "eV": {"r²SCAN": -2.68, "RPBE": -2.82, "PBEsol": -2.52}, "initial-state_part_in_r²SCAN_eV": 0.99, "final-state_part_in_r²SCAN_eV": -3.67}], "in_r²SCAN": {"bader_charge_without_and_with_the_hole_e": [-0.4, -0.32], "species'_gain_of_bader_electrons_with_the_hole": 0.7, "correction_for_the_hole's_images_already_included_eV": -0.02}}, {"line": "C 1s", "atom": "C2", "which_is": "C in C2H5S, bonded to 2 H, C and S", "atoms_like_it_with_itself": 1, "bond_lengths_ang": {"H": [1.09, 1.1], "C": [1.51], "S": [1.86]}, "height_over_the_clean_face's_outermost_heavy_atom_ang": 3.0, "binding_energy_eV": {"r²SCAN": 284.6, "RPBE": 284.59, "PBEsol": 284.58}, "shifts": [{"from": "free EtSH's C bonded to 2 H, C and S", "eV": {"r²SCAN": -2.09, "RPBE": -2.27, "PBEsol": -2.08}, "initial-state_part_in_r²SCAN_eV": 0.7, "final-state_part_in_r²SCAN_eV": -2.79}], "in_r²SCAN": {"bader_charge_without_and_with_the_hole_e": [-0.05, -1.04], "species'_gain_of_bader_electrons_with_the_hole": 0.59, "correction_for_the_hole's_images_already_included_eV": -0.06}}, {"line": "C 1s", "atom": "C3", "which_is": "C in C2H5S, bonded to 3 H and C", "atoms_like_it_with_itself": 1, "bond_lengths_ang": {"H": [1.09, 1.09, 1.1], "C": [1.51]}, "height_over_the_clean_face's_outermost_heavy_atom_ang": 3.4, "binding_energy_eV": {"r²SCAN": 284.59, "RPBE": 284.64, "PBEsol": 284.53}, "shifts": [{"from": "free EtSH's C bonded to 3 H and C", "eV": {"r²SCAN": -1.46, "RPBE": -1.61, "PBEsol": -1.46}, "initial-state_part_in_r²SCAN_eV": 0.6, "final-state_part_in_r²SCAN_eV": -2.06}], "in_r²SCAN": {"bader_charge_without_and_with_the_hole_e": [0.01, -1.09], "species'_gain_of_bader_electrons_with_the_hole": 0.44, "correction_for_the_hole's_images_already_included_eV": -0.17}}, {"line": "Cu 2p3/2", "atom": "Cu4", "which_is": "surface Cu bonded to 9 Cu, and to S of the species", "atoms_like_it_with_itself": 2, "bond_lengths_ang": {"Cu": "2.48 to 2.62", "species S": [2.25]}, "height_over_the_clean_face's_outermost_heavy_atom_ang": 0.1, "binding_energy_eV": {"r²SCAN": 932.72, "RPBE": 932.74, "PBEsol": 932.74}, "shifts": [{"from": "the substrate's own line", "eV": {"r²SCAN": -0.08, "RPBE": -0.07, "PBEsol": -0.07}, "initial-state_part_in_r²SCAN_eV": 0.01, "final-state_part_in_r²SCAN_eV": -0.09}], "in_r²SCAN": {"bader_charge_without_and_with_the_hole_e": [0.11, 0.61], "correction_for_the_hole's_images_already_included_eV": 0.0}}, {"line": "Cu 2p3/2", "atom": "Cu5", "which_is": "surface Cu bonded to H and 9 Cu", "atoms_like_it_with_itself": 3, "bond_lengths_ang": {"H": [1.73], "Cu": "2.47 to 2.57"}, "height_over_the_clean_face's_outermost_heavy_atom_ang": 0.0, "binding_energy_eV": {"r²SCAN": 932.69, "RPBE": 932.71, "PBEsol": 932.72}, "shifts": [{"from": "the substrate's own line", "eV": {"r²SCAN": -0.11, "RPBE": -0.1, "PBEsol": -0.1}, "initial-state_part_in_r²SCAN_eV": -0.14, "final-state_part_in_r²SCAN_eV": 0.03}], "in_r²SCAN": {"bader_charge_without_and_with_the_hole_e": [0.07, 0.56], "range_of_the_like_atoms'_initial-state_shifts_from_this_one_eV": [-0.1, 0.01], "correction_for_the_hole's_images_already_included_eV": 0.0}}], "agreement_of_the_functionals": {"shifts_whose_sign_they_agree_on": 3, "shifts_whose_sign_they_disagree_on": 0, "other_shifts_within_0.1_eV_of_zero_in_one_or_more": 2, "their_mean_span": "0.13 eV, or 10% of the shifts' mean size"}, "clean_face's_top_atoms'_binding_energies_in_r²SCAN_eV": ["Cu bonded to 9 Cu, 0.0 Å deep: 932.48", "Cu bonded to 12 Cu, 2.0 Å deep: 932.77"], "structure": {"about": "In Å, with z along the outward normal. The atoms with lines are numbered, and the rest of the species and the slab's nearest atoms follow.", "cell_ang": [[10.07, 0.0, 0.0], [-5.035, 8.721, 0.0], [0.0, 0.0, 21.0]], "atoms": ["S1 0.00 0.00 0.00", "C2 0.13 1.51 1.07", "C3 1.55 1.73 1.55", "Cu4 -1.33 0.15 -1.80", "Cu5 -1.27 -4.23 -1.85", "H 1.59 2.58 2.23", "H 1.93 0.85 2.08", "H 2.22 1.93 0.71", "H -0.55 1.32 1.90", "H -0.25 2.37 0.51", "H -0.01 -3.53 -0.89", "Cu 1.30 0.14 -1.82", "Cu -0.02 2.33 -1.91", "Cu -0.01 -2.10 -1.87", "Cu -3.81 0.13 -1.90", "Cu -2.51 -6.39 -1.91", "Cu -2.56 2.33 -1.91", "Cu -2.52 0.84 -3.91", "Cu 1.24 -4.23 -1.85", "Cu -3.79 -4.24 -1.90", "Cu -1.27 -5.68 -3.93", "Cu -2.52 -3.51 -3.92", "Cu -0.02 -6.43 -1.90", "Cu -2.57 -2.06 -1.91", "Cu -1.26 -1.32 -3.90", "Cu -0.01 -3.50 -3.96", "Cu -0.01 0.84 -3.91", "Cu -1.28 4.48 -1.90", "Cu -6.29 0.13 -1.90", "Cu -3.80 3.04 -3.93", "Cu 1.24 3.03 -3.93", "Cu -3.79 -1.33 -3.93", "Cu -1.27 3.03 -3.93"]}, "run_times": ["the ground state of a slab in VASP, in PBEsol and then RPBE and then r²SCAN (73 atoms): 2,856 s on 16 vCPUs (AMD EPYC).", "a core hole of a slab in VASP, in PBEsol and then RPBE and then r²SCAN, 5 runs (73 atoms): 1,330 to 2,124 s each on 16 vCPUs (AMD EPYC)."]}